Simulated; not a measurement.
{"formula": "YOF", "space_group": "P2_1/c", "property": "surface energy and band edges", "of": {"face": "(1 0 0)", "termination": "F, with Y at 1.39 Å beneath it as cut"}, "method": {"name": "r²SCAN on a slab, with HSE06 for the band edges that are marked so", "program": "dft", "known_error": "In our tests on ten faces, ionisation energies were on average 0.4 eV off in HSE06 and 0.8 in r²SCAN, and up to 1.1 and 1.7 too low (MgO), and seven faces' affinities 0.3 and 0.4 eV off on average, and up to 0.9 and 1.2; the surface energy is untested."}, "notes": ["The band edges are the crystal's own, and leave out the face's states in the gap.", "The cut breaks 13.0 Y–F (2.30 Å) bonds per nm², for the two new faces together.", "The slab is bare and stoichiometric. A learned potential (PET-OMat) chose its cut and starting positions, from which r²SCAN relaxed it, with its middle held. A reconstruction may have been missed.", "The remaining notes are on the crystal's structure and ground state.", "The gap in r²SCAN is typically 20 to 30% too narrow, by our tests."], "structure": {"cell": {"a": 5.607, "b": 5.502, "c": 5.596, "beta": 99.7}, "sites": [["Y", "4e", 0.1953, 0.0245, 0.2863], ["O", "4e", 0.036, 0.7478, 0.51], ["F", "4e", 0.4468, 0.1868, 0.6422]], "relaxed_in": "r²SCAN", "starting_structure": "a calculated one from the Alexandria database", "slab": {"atoms": 36, "thickness_A": 16.6, "surface_cell": {"a": 5.5, "b": 5.6, "gamma": 90.0}}}, "values": {"surface_energy_J_per_m2": 0.86, "ionisation_energy_eV": 7.23, "electron_affinity_eV": 1.62, "ionisation_energy_hse06_eV": 7.99, "electron_affinity_hse06_eV": 1.33, "gap_at_face_eV": 5.04, "filled_surface_states_above_valence_top_eV": 0.14, "empty_surface_states_below_conduction_bottom_eV": 0.43, "tensile_surface_stress_averaged_over_directions_N_per_m": 0.1, "outer_atoms_move_out_from_slab_middle_A": {"F": -0.12}}, "ground_state": {"method": "r²SCAN", "program": "dft", "energy_above_hull_meV_per_atom": 6, "magnetic_order": "none"}, "notes_on_the_results": {"notes": ["The remaining notes are on the crystal's structure and ground state.", "The crystal lies 6 meV per atom above another structure of this formula, a measured one (COD 2106385) in space group R-3m."]}, "run_times": {"this_property": ["The learned potential PET-OMat, first guess at the structure, which DFT may not use (12 atoms): 10 s on 4 vCPUs (AMD EPYC).", "The learned potential PET-OMat, screening and relaxations of candidate slabs, 3 runs (at most 128 atoms): from 53 s (1 face) to 4.8 min (14 faces) on 16 vCPUs, summing to 6.7 min.", "r²SCAN relaxation in a fixed cell, 6 runs (9 k-points, cell with vacuum): from 9 s (36 atoms, 4 steps) to 38 s (72 atoms, 4 steps) on 16 vCPUs (AMD EPYC), summing to 2.2 min.", "r²SCAN single point, 5 runs: from 9 s (12 atoms, 72 k-points) to 24 s (24 atoms, 16 k-points, cell with vacuum) on 4 vCPUs (AMD EPYC), summing to 66 s.", "r²SCAN single point, 7 runs (cell with vacuum): from 12 s (48 atoms, 4 k-points) to 29 s (72 atoms, 9 k-points) on 16 vCPUs (AMD EPYC), summing to 2.0 min.", "r²SCAN single point with band energies, 3 runs (cell with vacuum): from 32 s (36 atoms, 16 k-points, bands at 28 k-points) to 51 s (72 atoms, 9 k-points, bands at 20 k-points) on 16 vCPUs (AMD EPYC), summing to 2.2 min.", "r²SCAN single point with band energies (12 atoms, 36 k-points, bands at 1 k-point): 7 s on 4 vCPUs (AMD EPYC).", "HSE06 single point with band energies (12 atoms, 36 k-points, bands at 5 k-points): 20 s on 16 vCPUs (AMD EPYC).", "HSE06 single point, 3 runs (cell with vacuum): from 2.3 min (24 atoms, 9 k-points) to 12 min (48 atoms, 4 k-points) on 16 vCPUs (AMD EPYC), summing to 25 min.", "Together these used 10 vCPU-hours.", "These runs were for 3 cuts of its faces together."]}}